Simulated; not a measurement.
{"formula": "CaAl2Br8", "space_group": "C2/m", "property": "electric field gradients and quadrupole couplings", "method": {"name": "r²SCAN+rVV10", "program": "dft", "known_error": "In our tests on 74 crystals, 83 quadrupole couplings of various elements lay typically 10% from the measured ones, and within 25% four times in five, though small ones can be far off."}, "notes": ["The gradients are for atoms at rest. Vzz is the tensor's principal value of largest size. A coupling is the size of eQVzz/h, for the isotope's tabulated quadrupole moment Q (Stone, IAEA, INDC(NDS)-0833, 2021). A site's number counts its element's sites in the structure's order.", "The remaining notes are on the crystal's structure and ground state.", "The gap of a halide in r²SCAN+rVV10 is typically 25 to 35% too narrow, by our tests."], "caution": "The crystal's structure or ground state is in some doubt; see the notes after the results.", "values": {"sites": {"Ca": {"Vzz_1e21_V_per_m2": -1.13, "asymmetry": 0.47, "isotope": "43Ca", "quadrupole_coupling_size_MHz": 1.12, "highest_NQR_line_MHz": 0.234}, "Al": {"Vzz_1e21_V_per_m2": -1.35, "asymmetry": 0.27, "isotope": "27Al", "quadrupole_coupling_size_MHz": 4.79, "highest_NQR_line_MHz": 1.42}, "Br1": {"Vzz_1e21_V_per_m2": 28.0, "asymmetry": 0.26, "Vzz_axis": "towards a neighbouring Al", "isotope": "79Br", "quadrupole_coupling_size_MHz": 209, "highest_NQR_line_MHz": 106}, "Br2": {"Vzz_1e21_V_per_m2": 31.4, "asymmetry": 0.04, "Vzz_axis": "towards a neighbouring Al", "isotope": "79Br", "quadrupole_coupling_size_MHz": 235, "highest_NQR_line_MHz": 117}, "Br3": {"Vzz_1e21_V_per_m2": 25.1, "asymmetry": 0.53, "Vzz_axis": "towards a neighbouring Al", "isotope": "79Br", "quadrupole_coupling_size_MHz": 187, "highest_NQR_line_MHz": 97.8}}}, "structure": {"cell": {"a": 13.671, "b": 8.131, "c": 6.539, "beta": 95.88}, "sites": [["Ca", "2a", 0, 0, 0], ["Al", "4i", 0.1842, 0, 0.635], ["Br", "4i", 0.1791, 0, 0.2781], ["Br", "4i", 0.3445, 0, 0.7628], ["Br", "8j", 0.0972, 0.2257, 0.744]], "relaxed_in": "r²SCAN+rVV10", "starting_structure": "a calculated one from the Open Quantum Materials Database"}, "ground_state": {"method": "r²SCAN+rVV10", "program": "dft", "energy_above_hull_meV_per_atom": 0, "magnetic_order": "none"}, "notes_on_the_results": {"notes": ["By Löwdin's projections, Br1's p orbital along the axis of Vzz holds 1.63 electrons, and the two across it 1.88 each on average; Br2's p orbital along the axis of Vzz holds 1.62 electrons, and the two across it 1.90 each on average; Br3's p orbital along the axis of Vzz holds 1.64 electrons, and the two across it 1.86 each on average. These counts move charge from anions to cations, so they compare only between sites with like neighbours, and to about 0.03 electron. In our tests such counts followed large changes of a gradient, but not always those of about 10%.", "The remaining notes are on the crystal's structure and ground state.", "The crystal's relaxation moved far from the starting structure."]}, "run_times": {"this_property": ["r²SCAN+rVV10 single point with electric field gradients (11 atoms, 120 k-points): 10 s on 16 vCPUs (Intel Xeon).", "r²SCAN+rVV10 single point (11 atoms, 120 k-points): 8 s on 16 vCPUs (Intel Xeon).", "Together these used 4.8 vCPU-minutes."]}}